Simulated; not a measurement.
{"formula": "Ni5ZnGa4", "space_group": "P4/mmm", "property": "optical response and colour of a metal", "method": {"name": "r²SCAN", "program": "dft", "known_error": "In our tests on 21 metals, its reflectance near 633 nm missed the measured one by 4 percentage points in the median, but by 19 to 28 in copper, TiN and AuAl₂, and in an earlier test by 38 in VN."}, "notes": ["The spectrum is that of independent particles, without local fields or spin–orbit coupling. The free electrons' damping isn't calculated, but taken as 0.1 eV. The transitions between bands are smeared by 0.1 eV, and their lifetimes, which would smooth peaks and dips, are left out.", "A reflectance is a flat surface's at normal incidence, and the colour is that of its mirror reflection in daylight. They and ε are means over polarisations. The film is free-standing and has that mean ε, and the sunlight is AM1.5G. The sphere is far smaller than the wavelength, and a value for a range is a mean over photon energy.", "The lowest plasmon is taken as the first energy at which ε₁ rises through zero with an ε₂ under 2, or under 5 if that zero is sharp. The strongest peak of energy loss can lie far higher. Over 8 eV ε₁ often grazes zero, so the plasmon can be many eV wide, and another zero could have counted. Its energy hasn't been tested against measurement."], "values": {"unscreened_plasma_energy_of_free_electrons_eV": 6.65, "least_unscreened_plasma_energy_over_polarisations_eV": 6.23, "polarisation_of_plasmon_and_onset": "none, as they are those of the mean ε", "lowest_plasmon_eV": 15.53, "interband_onset_eV": null, "reflectance_percent": {"450 nm": 41, "550 nm": 42, "633 nm": 45, "650 nm": 47}, "permittivity_at_633_nm": {"ε1": -1.6, "ε2": 9.1}, "interband_ε2": {"0.5 eV": 32, "0.75 eV": 9.1, "1 eV": 5.1, "1.25 eV": 6.0, "1.5 eV": 7.2, "2 eV": 8.6, "3 eV": 7.1, "5 eV": 8.7}, "plasmonic_quality_−ε1/ε2_at_633_nm": 0.17, "colour_CIELAB": {"L*": 71, "a*": -1, "b*": 1, "C*": 2}, "sunlight_absorbed_by_an_opaque_piece_percent": 38, "daylight_through_a_10_nm_film_percent": 40, "width_of_hyperbolic_range_eV": 0.0, "absorption_of_a_small_sphere_in_water_um2_per_um3": {"400 to 700 nm": 24, "700 to 1350 nm": 8.3}, "mean_interband_ε2_from_800_to_2500_nm": 9.3}, "structure": {"cell": {"a": 2.879, "c": 14.295}, "sites": [["Ni", "1a", 0, 0, 0], ["Ni", "2g", 0, 0, 0.2009], ["Ni", "2g", 0, 0, 0.398], ["Zn", "1d", 0.5, 0.5, 0.5], ["Ga", "2h", 0.5, 0.5, 0.1005], ["Ga", "2h", 0.5, 0.5, 0.302]], "relaxed_in": "r²SCAN", "starting_structure": "a calculated one from the Alexandria database"}, "ground_state": {"method": "r²SCAN", "program": "dft", "energy_above_hull_meV_per_atom": 34, "magnetic_order": "none"}, "notes_on_the_results": {"notes": ["The free electrons' plasma energy is 6.65 eV (6.9 across c and 6.2 along c). The mean ε₁ first rises through zero at 2.08 eV, but with an ε₂ of 9.4 that is too damped to count as a plasmon. The lowest zero that is sharp, or has little loss, is the plasmon at 15.53 eV.", "Up to 8 eV, the mean ε₂ of the transitions between bands has local peaks of 11 at 2.4 eV, 17 at 4.4 eV and 14 at 5.9 eV. It is already over 1 at 0.3 eV, the lowest energy that is looked at, so no onset is given. A clear window, in which it stays under 1 just above the plasmon, is looked for only where the plasmon lies under 5 eV.", "Between 0.5 and 5 eV, a small sphere of it in water absorbs with its most prominent peak at 2.93 eV, where its cross-section for each volume is 32 μm² per μm³ and ε is 0.29 + 7.5i for the polarisation that absorbs most. By 5 eV that cross-section has risen further, to 46. The sphere's plasmon needs ε₁ near −3.5 and a small ε₂.", "From 2.43 eV to 2.89 eV, ε₁ is negative for one polarisation and positive for another, and that is the widest of several such stretches. But to count as hyperbolic it has to be larger in size than ε₂ in both, and no such range is 0.05 eV wide. Within that stretch it comes nearest at 2.79 eV, where ε is −0.74 + 8.5i across c and 0.78 + 8.6i along c."]}, "run_times": {"this_property": ["r²SCAN single point with independent-particle optics (10 atoms, 484 k-points, 242-point k-mesh for the optics, 144 bands, k·p interpolation between the k-points): 96 s on 4 vCPUs (AMD EPYC)."]}}